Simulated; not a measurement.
{"formula": "CaAg2", "space_group": "P6/mmm", "property": "plasma frequency and Fermi velocity", "method": {"name": "r²SCAN", "program": "The DFT code and BoltzTraP2 26.3.1", "known_error": "In our tests on 28 metals, its plasma frequencies missed the measured ones by 13% in the median and were mostly too high, most of all in the magnets Fe and FeSn, at 1.7 and 2.6 times the measured."}, "notes": ["BoltzTraP2 interpolated the bands from 1520 irreducible k-points. The sums over the Fermi surface are at 300 K, without spin–orbit coupling. The plasma frequency is Drude's, unscreened. All electrons are taken to have one mean free path λ, which isn't calculated. Correlations that make electrons heavier are left out."], "caution": "The crystal's structure or ground state is in some doubt; see the notes after the results.", "structure": {"cell": {"a": 4.723, "c": 3.62}, "sites": [["Ca", "1a", 0, 0, 0], ["Ag", "2d", "1/3", "2/3", 0.5]], "relaxed_in": "r²SCAN", "starting_structure": "a calculated one from the Alexandria database"}, "values": {"plasma_frequency_eV": 5.95, "rms_fermi_velocity_1e5_m_per_s": 9.47, "resistivity_times_mean_free_path_1e-16_ohm_m2": 13.5, "lowest_plasma_frequency_eV": 5.0, "highest_plasma_frequency_eV": 6.37, "resistivity_times_mean_free_path_along_best_axis_1e-16_ohm_m2": 11.9, "resistivity_times_mean_free_path_along_worst_axis_1e-16_ohm_m2": 19.0}, "ground_state": {"method": "r²SCAN", "program": "dft", "energy_above_hull_meV_per_atom": 31, "magnetic_order": "none"}, "notes_on_the_results": {"notes": ["The plasma frequency is 6.37 eV in the ab plane and 5.00 along c, with a root mean square of 5.95. On their own k-mesh, these sums have 0.35 states per eV and atom at the Fermi level.", "The resistivity times λ is 11.9 × 10⁻¹⁶ Ω m² in the ab plane and 19.0 along c, with a harmonic mean of 13.5.", "The remaining notes are on the crystal's structure and ground state.", "The crystal lies 31 meV per atom above another structure of this formula, one from the Materials Project in space group Imma."]}, "run_times": {"this_property": ["r²SCAN single point with band energies, 6 runs (3 atoms, 891 k-points): from 7 s (bands at 98 k-points) to 17 s (bands at 320 k-points) on 4 vCPUs (Intel Xeon), summing to 73 s.", "r²SCAN single point with band energies (3 atoms, 891 k-points, bands at 1,520 k-points): 7 s on 16 vCPUs (Intel Xeon).", "BoltzTraP2, band interpolation and Boltzmann transport, 4 runs (3 atoms, 2 bands): from 5 s (98 irreducible k-points) to 17 s (1,520 irreducible k-points) on 4 vCPUs (AMD EPYC), summing to 34 s.", "Together these used 9.0 vCPU-minutes."]}}